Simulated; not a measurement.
{"formula": "Ag3NbSe2S2", "space_group": "Cmm2", "property": "point defect", "of": {"defect": "F on Se's site"}, "method": {"name": "r²SCAN+rVV10 supercell at one k-point, searched from several starting structures in PBEsol, corrected for its size, and set against HSE06's band edges", "program": "VASP 6.6.1, with our DFT code for the band edges and the permittivity, and pydefect 0.10.1 for the correction"}, "notes": ["Charges from +1 to −1 were calculated, in a supercell of 48 atoms whose images lie 10.7 Å apart. There, at one mean-value k-point, away from Γ, VASP relaxed twelve defect structures with PBEsol, and then, with r²SCAN+rVV10, the best at each charge that the defect held. A relaxation stops, often at its first step in the second functional, once it is predicted to gain under 4 meV more in the first or 8 meV in the second, and that gain is counted. One that runs out of steps may have up to 50 meV left. The size correction (after Kumagai and Oba) uses a static permittivity of 5.5 to 5.7 by axis.", "Only the nearest neighbours are listed, so longer bonds may be left out.", "The remaining notes are on the crystal's structure and ground state.", "r²SCAN+rVV10 puts Cu's and Ag's filled d levels too high, so such a compound's gap is typically 0.6 to 1.1 eV too narrow, and can close."], "caution": "Some of these results are doubtful; see the notes after them.", "structure": {"cell": {"a": 8.347, "b": 8.773, "c": 6.051}, "sites": [["Ag", "2a", 0, 0, 0], ["Ag", "4c", 0.25, 0.25, 0.4981], ["Nb", "2a", 0, 0, 0.4995], ["Se", "4d", 0.2452, 0, 0.7348], ["S", "4e", 0, 0.2163, 0.2748]], "relaxed_in": "r²SCAN+rVV10", "starting_structure": "a calculated one from the Open Quantum Materials Database"}, "values": {"host_band_gap_eV": 2.28, "stable_charges": [1, 0, -1], "transition_levels": [{"charges": "+1/0", "above_valence_band_eV": 1.22, "below_conduction_band_eV": 1.07}, {"charges": "0/-1", "above_valence_band_eV": 1.65, "below_conduction_band_eV": 0.63}], "formation_energy_with_fermi_level_at_valence_band_top_eV": {"+1": 1.23, "0": 2.45, "-1": 4.1}, "formation_energy_with_fermi_level_in_mid_gap_eV": 2.37, "growth_for_these_energies": {"favours_the_defect": "most", "chemical_potentials_from_elements_at_0_K_eV": {"F": -3.38, "Se": -0.05}, "in_equilibrium_with": ["the phases into which the crystal would decompose, in its place", "solid AgSe₂ (structure by analogy)", "solid Ag₂Se from the Materials Project", "solid AgNb₃S₆ (structure by analogy)", "solid NbF₅ from the Materials Project", "solid AgNbS₃ (structure by analogy)"]}, "unpaired_electrons": {"+1": 0, "0": 1, "-1": 0}, "capture_of_a_carrier": {"charge_before": 0, "captures": "hole", "zero_phonon_line_eV": 1.22, "relaxation_energy_eV": 0.44, "mean_phonon_energy_meV": 28, "huang_rhys_factor": 16.0, "classical_barrier_to_nonradiative_capture_eV": 0.34, "emission_peak_if_radiative_eV": 0.77, "emission_width_at_300_K_eV": 0.37}}, "ground_state": {"method": "r²SCAN+rVV10", "program": "our DFT code", "energy_above_hull_meV_per_atom": 60, "magnetic_order": "none"}, "notes_on_the_results": {"notes": ["Aligned by the mean electrostatic potential, HSE06's valence-band top lies 0.34 eV below r²SCAN+rVV10's, and its conduction-band bottom 0.30 eV above r²SCAN+rVV10's, whose gap is 1.64 eV with the supercell's settings. Unless it is said below, a deep level stays put while those edges move, so its depth changes by that edge's shift.", "At a charge of +1, it has 1 Nb at 1.91 Å, where Se had 1 Nb at 2.49 Å and 3 Ag at 2.61 Å (of which 3 Ag are now 2.92 to 3.05 Å away), and lies 0.7 Å off the site. At a charge of 0, with one unpaired electron and 78% of the atoms' spin on one Nb, it has 1 Nb at 1.98 Å and 1 Ag at 2.79 Å, where Se had 1 Nb at 2.49 Å and 3 Ag at 2.61 Å (of which 2 Ag are now 2.86 to 3.23 Å away), and lies 1.0 Å off the site. At a charge of −1, it has 1 Nb at 2.02 Å and 1 Ag at 2.46 Å, where Se had 1 Nb at 2.49 Å and 3 Ag at 2.61 Å (of which 2 Ag are now 2.94 to 3.08 Å away), and lies 1.2 Å off the site, and 3 Ag atoms have moved 0.9 to 1.0 Å off their sites.", "These energies put the crystal 60 meV per atom above its competing phases of other formulas, so it is taken as level with them, which narrows the chemical potentials' range or fixes them.", "At a charge of 0 the defect can capture a hole from the valence-band top, which frees 1.22 eV. The atoms then move, by 5.7 amu^½ Å in mass-weighted distance, and give 0.44 eV to phonons, so the emission peaks at 0.77 eV. By the forces that set off that motion, the phonons' mean energy is 28 meV, and so the Huang–Rhys factor is 16. That makes the band 0.26 eV wide at half its height in the cold, and 0.37 eV at 300 K. The two states' parabolas cross 0.34 eV up, which is the classical barrier to capture without light. Any error in HSE06's gap passes into these energies. Stiff modes rule the phonons' mean energy, so the Huang–Rhys factor is a lower bound. In our tests in GaN, this method's emission peaks were 0.15 to 0.9 eV too low.", "F₂ is taken as no richer than at 1000 K and 1 bar, and all else is at 0 K. No growth is in equilibrium with so unstable a crystal. Its own atoms' chemical potentials are on average 0.06 eV higher than those that are used, and one element's may be many times that, which would shift the formation energies, but not the levels."], "on_the_method": {"known_error": "Twenty donors' levels were 0.15 eV from measured ones on average, but the seven deeper than 0.1 eV were 0.4 off and the worst 1.4; formation energies were 0.5 eV off for Schottky and Frenkel pairs, nearly all in halides, and a like calculation of neutral oxygen vacancies was 0.8 eV off."}}, "run_times": {"this_property": ["Our DFT code, r²SCAN single point, 2 runs (8 atoms): 8 s (48 k-points) and 15 s (180 k-points) on 4 vCPUs (AMD EPYC).", "Our DFT code, r²SCAN single point with band energies, 3 runs (8 atoms, 48 k-points): from 15 s (bands at 7 k-points) to 20 s (bands at 70 k-points) on 4 vCPUs (AMD EPYC), summing to 52 s.", "Our DFT code, HSE06 single point with band energies (8 atoms, 54 k-points, bands at 4 k-points): 70 s on 16 vCPUs (AMD EPYC).", "Our DFT code, r²SCAN single point with band energies (8 atoms, 108 k-points, bands at 4 k-points): 11 s on 4 vCPUs (AMD EPYC).", "Our DFT code, r²SCAN DFPT Γ-point phonons, permittivity and Born charges with their ground state (8 atoms, 105 k-points, further k-points of its own for the field's response): 35 s on 16 vCPUs (AMD EPYC).", "pydefect, finite-size charge corrections, 13 runs: 2 s each on 4 vCPUs, summing to 26 s.", "Its runs, timed or not, include those on the perfect crystal, and any on an element, but not those behind its hull of competing phases."]}}